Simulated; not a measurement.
{"formula": "PdAlCr4S8", "space_group": "I-4m2", "property": "electronic permittivity and Born charges", "method": {"name": "HSE06 perturbation theory, with the ions held, on the structure from r²SCAN, in its magnetic order", "program": "dft", "known_error": "In our tests of HSE06 on 15 magnetic insulators, beside four in which it gave no value or didn't finish, the electronic permittivity was typically 6% from the measured one, and no crystal's mean error was much over 10%, except in two compounds of Eu, whose values were 20 and 51% too high, but no tested crystal had a moment on a 4d or 5d metal."}, "notes": ["The indices and the reflectance, at normal incidence, hold well below the gap and above the vibrations, and the polarisability is by Clausius and Mossotti's relation. A single permittivity is a mean over directions, and the single index and the reflectance follow from the mean electronic permittivity. The principal indices are listed lowest first, and the birefringence is their spread.", "Tensors have x along a and y in the plane of a and b, and a Born tensor is that of the atom at its site's listed position, with a row for each direction of the field. An element's sites are numbered in the structure's order.", "The structure's stability wasn't tested in HSE06.", "The remaining notes are on the crystal's structure and ground state.", "r²SCAN can choose the wrong magnetic order, or give one to a crystal that really has none."], "caution": "Some of these results are doubtful; see the notes after them.", "values": {"electronic_permittivity": 9.09, "refractive_index": 3.02, "principal_refractive_indices": [2.929, 3.058, 3.058], "birefringence": 0.13, "reflectance_below_the_gap": 0.252, "electronic_polarisability_Å3_per_formula_unit": 43.4, "electronic_permittivity_tensor": [[9.35, 0, 0], [0, 9.35, 0], [0, 0, 8.58]], "born_charges_e": [{"site": "Pd", "mean": 0.16, "tensor": [[-0.14, 0, 0], [0, -0.14, 0], [0, 0, 0.76]]}, {"site": "Al", "mean": 3.13, "tensor": [[3.07, 0, 0], [0, 3.07, 0], [0, 0, 3.25]]}, {"site": "Cr", "mean": 2.09, "tensor": [[2.66, 0, -0.33], [0, 1.55, 0], [-0.87, 0, 2.07]]}, {"site": "S1", "mean": -1.92, "tensor": [[-2.22, 0, -0.35], [0, -1.72, 0], [-0.26, 0, -1.82]]}, {"site": "S2", "mean": -1.0, "tensor": [[-0.93, 0, 0.17], [0, -0.81, 0], [0.66, 0, -1.26]]}]}, "structure": {"cell": {"a": 7.176, "c": 9.675}, "sites": [["Pd", "2a", 0, 0, 0], ["Al", "2c", 0, 0.5, 0.25], ["Cr", "8i", 0.2609, 0, 0.3715], ["S", "8i", 0.2303, 0, 0.6222], ["S", "8i", 0.2793, 0, 0.1245]], "relaxed_in": "r²SCAN", "starting_structure": "a guess, made by putting other elements into another crystal's structure, and relaxing or resizing it with learned potentials"}, "ground_state": {"method": "r²SCAN", "program": "dft", "energy_above_hull_meV_per_atom": 15, "magnetic_order": "antiferromagnetic"}, "notes_on_the_results": {"notes": ["Those differ slightly, which adds to the error of any difference between the runs, and can by itself fail a check.", "The field's first k-mesh was too coarse, so HSE06's response is from a finer one.", "Where the gap without exact exchange is narrow or closed, as it is here, HSE06's electronic permittivity can be far off.", "The remaining notes are on the crystal's structure and ground state.", "The crystal's relaxation began in space group F-43m with 14 atoms in the primitive cell, and didn't keep that symmetry.", "Against the structure on which the magnetic orders were first compared, the lowest one's relaxation strains the crystal by up to 3.4% and shifts atoms by up to 0.13 Å.", "Without a U, the gap in r²SCAN of a compound with moments on an open d shell can be several times too narrow."]}, "run_times": {"this_property": ["HSE06 single point (28 atoms, 3×3×3 k-mesh, spin-polarised): 85 s on 16 vCPUs (AMD EPYC).", "HSE06 DFPT permittivity and Born charges with their ground state (28 atoms, 3×3×3 k-mesh, spin-polarised): 86 min on 32 vCPUs (AMD EPYC).", "PBEsol+U single point, 7 runs (28 atoms, spin-polarised): from 22 s to 48 s (both of those: 36 k-points) on 4 vCPUs (AMD EPYC), summing to 3.9 min.", "PBEsol+U search for the lowest filling of the orbitals (28 atoms, 4 k-points, spin-polarised, light settings): 12 s on 4 vCPUs (AMD EPYC).", "PBEsol+U single point with band energies, 2 runs (28 atoms, 72 k-points, spin-polarised): 14 s (bands at 3 k-points) and 33 s (bands at 39 k-points) on 16 vCPUs (AMD EPYC).", "HSE06 DFPT permittivity and Born charges with their ground state (28 atoms, 64 k-points, further k-points of its own for the field's response, spin-polarised): 24 min on 32 vCPUs (AMD EPYC).", "Together these used 59 vCPU-hours."]}}